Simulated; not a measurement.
{"series": "F_S in monolayer WS₂", "what_changes": "the biaxial strain", "about": "These values are gathered from the members' own records, and the series may have further members that aren't given here. A pair of members is compared in the methods that have both. The methods disagree on it if two put it in opposite orders, each by more than any stated margin, and it's otherwise too close to tell if one is within that margin. Signs are counted likewise. A percentage is null where the mean size is within the margin. Agreement between methods doesn't show that they're right.", "quantities": [{"quantity": "the neutral defect's formation energy, with every element from its own phase, in eV", "methods_and_checks": ["Plane-wave DFT, of single defects or pairs in free-standing monolayers, in cells of 72 to 252 sites at Γ, with no spin–orbit coupling. Each charge's lowest shape and spin was searched for, and charged cells are corrected to a lone defect. HSE06, r²SCAN+rVV10 and rev-vdW-DF2 are relaxed on their own lattices. The screened hybrid, whose exact exchange follows the sheet's screening, is a single point on HSE06's structure. X_Y is X on a site of Y, v a vacancy, ad an adatom and i an interstitial. The levels missed their lab check, by about 15% of the gap against 12 that were measured on substrates, and ordered those no better than chance. HSE06's type of doping was right in 24 of 26 cases. No formation energy was checked against a measurement."], "members": [{"member": "-2%", "HSE06": -0.01, "r²SCAN+rVV10": -0.38, "rev-vdW-DF2": -0.2}, {"member": "0%", "HSE06": 0.09, "r²SCAN+rVV10": -0.24, "rev-vdW-DF2": -0.06}, {"member": "+2%", "HSE06": 0.14, "r²SCAN+rVV10": -0.17, "rev-vdW-DF2": 0.02}, {"member": "+4%", "HSE06": 0.14, "r²SCAN+rVV10": -0.16, "rev-vdW-DF2": 0.04}], "agreement": {"margin": 0.1, "all methods": {"on_each_member's_sign": {"agree": 0, "disagree": 2, "too_close_to_tell": 2}, "on_each_pair's_order": {"agree": 2, "disagree": 0, "too_close_to_tell": 4}}, "r²SCAN+rVV10 against HSE06": {"on_each_member's_sign": {"agree": 0, "disagree": 2, "too_close_to_tell": 2}, "on_each_pair's_order": {"agree": 2, "disagree": 0, "too_close_to_tell": 4}, "mean_difference": -0.328, "mean_absolute_difference_as_percent_of_the_mean_size": null, "mean_absolute_difference_in_changes_between_members_as_percent_of_their_mean_size": null}, "rev-vdW-DF2 against HSE06": {"on_each_member's_sign": {"agree": 0, "disagree": 0, "too_close_to_tell": 4}, "on_each_pair's_order": {"agree": 2, "disagree": 0, "too_close_to_tell": 4}, "mean_difference": -0.14, "mean_absolute_difference_as_percent_of_the_mean_size": null, "mean_absolute_difference_in_changes_between_members_as_percent_of_their_mean_size": null}}}, {"quantity": "the (+1/0) level, in eV above the middle of each method's own gap", "methods_and_checks": ["Plane-wave DFT, of single defects or pairs in free-standing monolayers, in cells of 72 to 252 sites at Γ, with no spin–orbit coupling. Each charge's lowest shape and spin was searched for, and charged cells are corrected to a lone defect. HSE06, r²SCAN+rVV10 and rev-vdW-DF2 are relaxed on their own lattices. The screened hybrid, whose exact exchange follows the sheet's screening, is a single point on HSE06's structure. X_Y is X on a site of Y, v a vacancy, ad an adatom and i an interstitial. The levels missed their lab check, by about 15% of the gap against 12 that were measured on substrates, and ordered those no better than chance. HSE06's type of doping was right in 24 of 26 cases. No formation energy was checked against a measurement."], "members": [{"member": "-2%", "note": "HSE06's gap is 2.55 eV.", "HSE06": -0.05, "screened hybrid": 0.0, "r²SCAN+rVV10": 0.01, "rev-vdW-DF2": 0.01}, {"member": "0%", "note": "HSE06's gap is 2.36 eV.", "HSE06": -0.05, "screened hybrid": 0.0, "r²SCAN+rVV10": 0.0, "rev-vdW-DF2": -0.02}, {"member": "+2%", "note": "HSE06's gap is 1.87 eV.", "HSE06": -0.1, "screened hybrid": -0.05, "r²SCAN+rVV10": -0.07, "rev-vdW-DF2": -0.03}, {"member": "+4%", "note": "HSE06's gap is 1.38 eV.", "HSE06": -0.21, "screened hybrid": -0.16, "r²SCAN+rVV10": -0.18, "rev-vdW-DF2": -0.12}], "agreement": {"margin": 0.1, "all methods": {"on_each_member's_sign": {"agree": 1, "disagree": 0, "too_close_to_tell": 3}, "on_each_pair's_order": {"agree": 1, "disagree": 0, "too_close_to_tell": 5}}, "screened hybrid against HSE06": {"on_each_member's_sign": {"agree": 1, "disagree": 0, "too_close_to_tell": 3}, "on_each_pair's_order": {"agree": 3, "disagree": 0, "too_close_to_tell": 3}, "mean_difference": 0.05, "mean_absolute_difference_as_percent_of_the_mean_size": 48.8, "mean_absolute_difference_in_changes_between_members_as_percent_of_their_mean_size": null}, "r²SCAN+rVV10 against HSE06": {"on_each_member's_sign": {"agree": 1, "disagree": 0, "too_close_to_tell": 3}, "on_each_pair's_order": {"agree": 3, "disagree": 0, "too_close_to_tell": 3}, "mean_difference": 0.0425, "mean_absolute_difference_as_percent_of_the_mean_size": 41.5, "mean_absolute_difference_in_changes_between_members_as_percent_of_their_mean_size": null}, "rev-vdW-DF2 against HSE06": {"on_each_member's_sign": {"agree": 1, "disagree": 0, "too_close_to_tell": 3}, "on_each_pair's_order": {"agree": 1, "disagree": 0, "too_close_to_tell": 5}, "mean_difference": 0.0625, "mean_absolute_difference_as_percent_of_the_mean_size": 61.0, "mean_absolute_difference_in_changes_between_members_as_percent_of_their_mean_size": null}}}, {"quantity": "the (0/-1) level, in eV above the middle of each method's own gap", "methods_and_checks": ["Plane-wave DFT, of single defects or pairs in free-standing monolayers, in cells of 72 to 252 sites at Γ, with no spin–orbit coupling. Each charge's lowest shape and spin was searched for, and charged cells are corrected to a lone defect. HSE06, r²SCAN+rVV10 and rev-vdW-DF2 are relaxed on their own lattices. The screened hybrid, whose exact exchange follows the sheet's screening, is a single point on HSE06's structure. X_Y is X on a site of Y, v a vacancy, ad an adatom and i an interstitial. The levels missed their lab check, by about 15% of the gap against 12 that were measured on substrates, and ordered those no better than chance. HSE06's type of doping was right in 24 of 26 cases. No formation energy was checked against a measurement."], "members": [{"member": "-2%", "note": "HSE06's gap is 2.55 eV.", "HSE06": 0.9, "screened hybrid": 0.91, "r²SCAN+rVV10": 0.87, "rev-vdW-DF2": 0.71}, {"member": "0%", "note": "HSE06's gap is 2.36 eV.", "HSE06": 1.09, "screened hybrid": 1.1, "r²SCAN+rVV10": 1.05, "rev-vdW-DF2": 0.81}, {"member": "+2%", "note": "HSE06's gap is 1.87 eV.", "HSE06": 1.18, "screened hybrid": 1.19, "r²SCAN+rVV10": 1.11, "rev-vdW-DF2": 0.94}, {"member": "+4%", "note": "No such level was found in or near the gap."}], "agreement": {"margin": 0.1, "all methods": {"on_each_member's_sign": {"agree": 3, "disagree": 0}, "on_each_pair's_order": {"agree": 1, "disagree": 0, "too_close_to_tell": 2}}, "screened hybrid against HSE06": {"on_each_member's_sign": {"agree": 3, "disagree": 0}, "on_each_pair's_order": {"agree": 2, "disagree": 0, "too_close_to_tell": 1}, "mean_difference": 0.01, "mean_absolute_difference_as_percent_of_the_mean_size": 0.9, "mean_absolute_difference_in_changes_between_members_as_percent_of_their_mean_size": 0.0}, "r²SCAN+rVV10 against HSE06": {"on_each_member's_sign": {"agree": 3, "disagree": 0}, "on_each_pair's_order": {"agree": 2, "disagree": 0, "too_close_to_tell": 1}, "mean_difference": -0.0467, "mean_absolute_difference_as_percent_of_the_mean_size": 4.4, "mean_absolute_difference_in_changes_between_members_as_percent_of_their_mean_size": 14.3}, "rev-vdW-DF2 against HSE06": {"on_each_member's_sign": {"agree": 3, "disagree": 0}, "on_each_pair's_order": {"agree": 1, "disagree": 0, "too_close_to_tell": 2}, "mean_difference": -0.237, "mean_absolute_difference_as_percent_of_the_mean_size": 22.4, "mean_absolute_difference_in_changes_between_members_as_percent_of_their_mean_size": 32.1}}}]}